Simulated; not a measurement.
{"property": "adsorption energy", "adsorbate": "AlMeCl2", "adsorbate_name": "dichloro(methyl)aluminium", "adsorbate_formula": "CH3AlCl2", "surface": "α-cristobalite SiO₂(101) with 4.9 single silanols per nm²", "series": ["Adsorption of the methylaluminium chlorides on α-cristobalite SiO₂(101) with 4.9 single silanols per nm², changing the number of Cl", "Adsorption of compounds of Al on α-cristobalite SiO₂(101) with 4.9 single silanols per nm², changing the ligands", "Adsorption of AlMeCl2 on hydroxylated crystalline oxides, changing the oxide", "Adsorption of AlMeCl2 on hydroxylated SiO₂, changing its form and face", "Adsorption of AlMeCl2 on the metals, nitrides and oxides that meet in selective deposition, changing the surface"], "definition": "The energy of the slab with one adsorbate, less those of the relaxed clean slab and the free adsorbate, so that a negative one means binding. It has no zero-point, thermal or spin–orbit term.", "method": "Plane-wave PAW DFT, with a dipole correction and Gaussian smearing of 0.01 eV, extrapolated to none. r²SCAN+rVV10 relaxed the slabs at a cutoff of 570 eV with the Γ point. rev-vdW-DF2, RPBE-D3, HSE06-D3 and ωB97M-V are self-consistent single points on those structures, at 510 eV (570 for ωB97M-V). D3 is the dftd3 library's, with zero damping for RPBE and Becke–Johnson damping for HSE06. The free adsorbate is in a box, at Γ. The DFT code's cutoffs are the middle of a smooth edge, and its single points have its search for lower electronic states. The slab's runs have no spin, and that with the adsorbate was tested for a magnetic state.", "slab": "The slab was cut from the bulk crystal, with two sheets of tetrahedra. Its lowest layers are held at the bulk's places, and their cut bonds are capped with H. Its top was annealed with the learned potential PET-MAD-S 1.6, and r²SCAN+rVV10 then chose among several forms. Its cell has 64 O, 32 Si and 16 H, and one adsorbate on one side, which is 0.61 per nm².", "search": "The learned potential PET-MAD with D3 and another learned potential proposed poses from 240 starts and 48 further moves. DFT took a few steps in 10 trials, and went on to relax 4. The search was for the whole molecule, and didn't look for its reactions, whose products may lie much lower. Starts were put in contact, so a barrier may lie between the gas and a structure here.", "known_errors": "Against 14 measured energies of small molecules on hydroxylated silica, r²SCAN+rVV10 failed our check. It missed them by 0.51 eV on average (95% of their mean), mostly binding too strongly, and changes between like cases by 0.30 eV (326%). The other methods' errors in the energies were 83% in rev-vdW-DF2, 78% in RPBE-D3, 101% in HSE06-D3 and 93% in ωB97M-V. All but one of those cases set a powder against the best site of a small patch of glass, which has deep hollows and strained Si. They leave out additions across a Si–O bond, by a rule made after the first results. On quartz, the one crystal, r²SCAN+rVV10's error was 5%. None of those adsorbates had Al or Cl. In 76 adsorptions of molecules on silicon and, less often, its oxide and nitride, mostly weak ones, the mean differences from our values corrected to CCSD(T) were 8% (0.05 eV) for r²SCAN+rVV10, 10% for rev-vdW-DF2, 12% for ωB97M-V, 15% for RPBE-D3 and 17% for HSE06-D3. In 70 random cases, two searches that were at least as thorough as this one differed by over 0.05 eV in five (by up to 1.2 eV, or about 50%), and in a sixth only one of them found a minimum with the molecule whole. So a lower structure is missed in a few per cent or more. In 25 cases, 1.3 to 2 times the area moved the energy by 0.02 eV on average (1%), and 0.19 at most. In 27 cases on nine crystalline faces, a slab half as thick again moved it by 0.01 eV on average (1%) and 0.08 at most, but on rutile TiO₂(110) the thickness moved it by up to 0.3 eV (12%).", "notes": ["The energies count from a single molecule, but its vapour can be largely dimers or larger clusters, from which it would bind less strongly."], "adsorption_energy_eV": {"r²SCAN+rVV10": -1.62, "rev-vdW-DF2": -1.43, "RPBE-D3": -1.29, "HSE06-D3": -1.66, "ωB97M-V": -1.58}, "agreement": "The 5 functionals agree on the sign. They span 0.37 eV, or 23% of r²SCAN+rVV10's value.", "log10_of_the_desorption_rate_per_s": {"about": "Only an estimate, which takes the binding energy for the barrier. Its prefactor of 1e16 per second is assumed, and could be off by two or three powers of ten. Each 0.1 eV of error in the energy is about another, and r²SCAN+rVV10 mostly binds too strongly, so the true rate is probably higher, and may lie outside the range. A reaction may come first.", "150 °C": {"r²SCAN+rVV10": -3, "range_over_the_functionals": [-4, 1]}, "300 °C": {"r²SCAN+rVV10": 2, "range_over_the_functionals": [1, 5]}}, "in_r²SCAN+rVV10": {"geometry": {"about": "A bond here is a distance within 0.4 Å of the sum of two covalent radii, or 0.3 Å with H.", "binding": "Its Al is bonded to 1 O of the surface. It accepts 2 hydrogen bonds.", "bonds_to_the_surface": {"adsorbate Al (which had bonds to 1 C and 2 Cl) to surface O (which had bonds to 1 H and 1 Si)": {"ang": [1.89], "bond_index_ICOBI": [0.39]}}, "hydrogen_bonds_ang": [{"surface O–H···Cl": 2.27}, {"surface O–H···Cl": 2.37}], "height_of_its_lowest_Cl_over_the_outermost_O_ang": 1.59, "its_most_changed_bonds_free_and_adsorbed_ang": {"Al–Cl": [[2.087, 2.175], [2.087, 2.141]], "Al–C": [[1.923, 1.926]], "C–H": [[1.09, 1.093], [1.092, 1.094], [1.093, 1.093]]}, "angles_free_and_adsorbed_deg": {"at its bonded Al": [[116.7, 121.2, 122.1], [113.0, 115.7, 117.8]]}, "largest_move_in_the_slab_but_for_H_ang": {"O": 0.41}, "shortest_distance_to_its_periodic_images_ang": 9.38}, "parts_of_the_energy_eV": {"straining_the_slab": 0.44, "straining_the_adsorbate": 0.38, "joining_the_two_in_those_shapes": -2.44}, "rVV10's_term_within_the_whole_eV": -0.24, "bader_charges_e": {"net_on_the_adsorbate's_atoms": 0.05, "at_its_closest_bonds_before_and_after": {"adsorbate Al (which had bonds to 1 C and 2 Cl)": [2.39, 2.46], "surface O (which had bonds to 1 H and 1 Si)": [-1.45, -1.54]}}, "dipole_of_the_free_adsorbate_debye": 2.0, "shift_of_the_vacuum_level_on_adsorption_eV": 0.31, "other_relaxed_structures": [{"binding": "Its Al is bonded to 1 O of the surface. It accepts 2 hydrogen bonds.", "closest_bonds": ["adsorbate Al (which had bonds to 1 C and 2 Cl) to surface O (which had bonds to 1 H and 1 Si), 1.91 Å"], "energy_from_the_same_zero_eV": -1.59}], "structure": {"about": "In Å, from the slab's nearest atom, with z along the outward normal.", "cell_ang": [[12.857, 0.0, 0.0], [-2.052, 12.692, 0.0], [0.0, 0.0, 29.0]], "adsorbate": ["Al -0.45 0.31 1.81", "C 1.15 0.18 2.88", "H 1.86 0.97 2.63", "H 1.66 -0.78 2.71", "H 0.94 0.25 3.95", "Cl -1.41 2.22 1.69", "Cl -1.85 -1.34 2.02"], "nearest_atoms_of_the_slab": ["O 0.00 0.00 0.00", "H -3.30 -0.49 0.48", "H -3.39 2.91 0.59", "H 0.05 -0.97 -0.18", "H -0.52 -3.14 0.38", "O -3.66 0.00 -0.28", "O -4.03 3.49 0.15", "Si 0.14 0.91 -1.42", "O 0.00 -2.89 -0.40", "O -1.22 1.71 -1.69"]}}, "orbital_levels_from_the_vacuum_eV": {"about": "A thin slab's edges differ from a thick crystal's, and may be those of either face. An empty level within 1.2 eV of the vacuum is left out.", "r²SCAN+rVV10": {"clean_slab_over_the_whole_zone": {"highest_filled": -8.31, "lowest_empty": -1.59}, "free_adsorbate": {"highest_filled": -7.84, "lowest_empty": -1.33}, "with_the_adsorbate_on_the_mesh": {"highest_filled": -7.47, "lowest_empty": -1.83, "shares_of_those_on_the_adsorbate": [0.95, 0.05]}}, "HSE06": {"clean_slab_over_the_whole_zone": {"highest_filled": -9.17, "lowest_empty": -1.4}, "free_adsorbate": {"highest_filled": -8.48, "lowest_empty": -1.29}, "with_the_adsorbate_on_the_mesh": {"highest_filled": -8.11, "lowest_empty": -1.63, "shares_of_those_on_the_adsorbate": [0.95, 0.09]}}}, "runs_below": "They are those on the slab with its adsorbate, and any that ran out of memory. The references' had like inputs, and are left out with their warnings. The first steps were stopped after six on purpose, which the DFT code can call a failure.", "run_times": ["relaxations with a learned potential, and not DFT (119 atoms): 46 s on one shared H100.", "search for poses with the learned potential PET-MAD-S 1.6.0 and D3 (119 atoms): 1,712 s on 16 vCPUs (AMD EPYC).", "r²SCAN+rVV10 first steps from several poses in the DFT code, 3 runs (119 atoms): 176 to 385 s each on 8 vCPUs (AMD EPYC).", "r²SCAN+rVV10 relaxation, 3 runs (119 atoms): 37 to 202 s each on 8 vCPUs (AMD EPYC).", "run in the DFT code that needed more memory, 2 runs: 79 to 88 s each on 8 vCPUs (AMD EPYC).", "r²SCAN+rVV10 single point, 2 runs (119 atoms): 99 to 145 s each on 16 vCPUs (AMD EPYC).", "rev-vdW-DF2 and RPBE single points (119 atoms): 49 s on 8 vCPUs (AMD EPYC).", "HSE06 single point (119 atoms): 15 s on one H200.", "ωB97M-V single point (119 atoms): 25 s on one H200."]}